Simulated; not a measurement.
{"formula": "TmCrTeO6", "space_group": "P-31c", "property": "refractive index and optical absorption", "method": {"name": "r²SCAN+U by independent particles, moved to HSE06's gap, without excitons, local fields, phonons or spin–orbit coupling", "program": "our DFT code", "known_error": "We have no test on magnets or with 4f electrons held in the core, and in our tests on 54 other crystals with direct gaps over 1.2 eV, it missed the refractive index measured below the gap by 3% on average."}, "notes": ["In a magnet one shift for all transitions is crude, and those within an ion's own shell, which colour many such crystals, are missing. If p, d or f levels of Te form a band edge, spin–orbit coupling mixes them, which can brighten a weak or forbidden transition, though not one that parity forbids, and can shrink the spread between polarisations. The 4f electrons of Tm are held in the core, so every transition from or to them is missing, and the real crystal can absorb light below these onsets.", "The onsets share the error of HSE06's gap. In our tests on 44 magnetic insulators of 3d metals, HSE06 missed the measured gap, mostly an edge of absorption, by 0.7 eV on average, and was usually too wide.", "The remaining notes are on the crystal's structure and ground state.", "Tm is calculated as trivalent, with its 4f electrons held in the core, so their moment and levels are left out. Its PAW file is pslibrary's, regenerated with an added f projector that was set by agreement with VASP.", "Tm's empty 4f level may really lie below the conduction band, and narrow the gap.", "In our tests on oxides, the gap in r²SCAN with a U missed measured ones by 0.5 eV on average, and was about as often too wide as too narrow.", "The ground state's values with spin–orbit coupling are our DFT code's without it, plus the changes that VASP finds in r²SCAN+U, since our DFT code can't add it with our PAW files that hold 4f electrons in the core.", "r²SCAN+U can choose the wrong magnetic order, or give one to a crystal that really has none."], "caution": "Some of these results are doubtful; see the notes after them.", "values": {"refractive_index_at_long_wavelengths": 1.94, "electronic_permittivity": 3.77, "refractive_index_at_589_nm": 1.97, "refractive_index_at_589_nm_by_polarisation": {"across c": 2.01, "along c": 1.91}, "birefringence_at_long_wavelengths": 0.091, "birefringence_at_589_nm": 0.1, "abbe_number": 41, "onset_of_direct_absorption_at_1_per_μm_eV": 4.83, "onset_above_band_gap_eV": 0.35, "onset_of_direct_absorption_at_10_per_μm_eV": 4.99, "direct_absorption_at_589_nm_per_μm": 0, "efficiency_of_an_ideal_solar_cell_0.5_μm_thick_by_direct_absorption_percent": 0.0}, "structure": {"cell": {"a": 5.102, "c": 9.535}, "sites": [["Tm", "2b", 0, 0, 0], ["Cr", "2c", "1/3", "2/3", 0.25], ["Te", "2d", "2/3", "1/3", 0.25], ["O", "12i", 0.009, 0.3621, 0.6384]], "relaxed_in": "r²SCAN+U (U = 1 eV on Cr)", "starting_structure": "a calculated one from the Materials Project"}, "ground_state": {"method": "r²SCAN+U", "program": "our DFT code", "energy_above_hull_meV_per_atom": 0, "magnetic_order_without_4f_moments": "antiferromagnetic"}, "notes_on_the_results": {"notes": ["Every transition is moved up by 1.31 eV, which makes the least direct gap 4.67 eV, as in HSE06. The band gap in HSE06 is 4.47 eV, and without phonons nothing is absorbed between the two.", "The transition across r²SCAN+U's least direct gap is forbidden or nearly so: its Kane energy 2|p|²/m is under 0.01 eV. The first transition at that point whose mean Kane energy is 1 eV or more lies 1.21 eV higher.", "Some polarisation reaches 1 per μm at 4.73 eV, and at 4.97 eV all of them do, a spread of 0.24 eV. By axis, it is first reached at 4.78 eV across c and 4.97 eV along c.", "Up to 12 eV, the mean ε₂, smoothed, has peaks of 0.85 at 5.1 eV, 4.4 at 8.3 eV, 3.8 at 9.6 eV and 5.3 at 11.4 eV.", "The order of its spins splits polarisations that the given structure makes alike, so the spread of the onsets is unsure, and the birefringence may owe something to that order.", "The remaining notes are on the crystal's structure and ground state.", "Learned potentials relaxed some other structures of this formula and put them higher, and DFT didn't calculate them, so one may still be lower."]}, "run_times": {"this_property": ["Our DFT code, HSE06 single point with band energies (36 atoms, 18 k-points, bands at 6 k-points, spin-polarised): 16 min on 16 vCPUs (AMD EPYC).", "Our DFT code, r²SCAN+U single point with independent-particle optics, 2 runs (36 atoms, 128 k-points, spin-polarised): 64 s (1 k-point for the optics, 94 empty bands) and 1.7 h (138 empty bands) on 16 vCPUs (AMD EPYC).", "Together these used 31 vCPU-hours."]}}